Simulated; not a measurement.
{"formula": "Ba2YInTe5", "space_group": "Cmc2_1", "property": "relaxed structure and ground state", "method": {"name": "vdW-DF3-opt2", "program": "VASP 6.6.1", "in_general": "The crystal is relaxed with density functional theory in VASP, a plane-wave PAW code, using vdW-DF3-opt2, a nonlocal van der Waals functional, with spin. DFT starts from a learned potential's guess (PET-MAD or PET-OMat) where that lies near the starting structure, and from the starting structure too where the guess goes far. A few collinear magnetic orders are tried wherever a moment survives, and the relaxation keeps the starting symmetry unless such an order lowers it. All this is at 0 K, for perfectly ordered crystals, without zero-point energy, spin–orbit coupling or a Hubbard U. VASP gives the energies, forces and stresses, and our own optimiser moves the atoms and the cell, with the stress corrected for the finite cutoff.", "caveats": ["Spin–orbit coupling, which is left out, may narrow or close this gap. In our tests on 257 tellurides, pooled over methods from PBE and r²SCAN to hybrids and G₀W₀, it took 0.2 eV off the gap in the median, and up to 0.6."]}, "structure": {"cell": {"a": 4.542, "b": 20.105, "c": 14.069}, "sites": [["Ba", "4a", 0, 0.1195, 0], ["Ba", "4a", 0, 0.1305, 0.3669], ["Y", "4a", 0, 0.2085, 0.6653], ["In", "4a", 0, 0.4452, 0.2485], ["Te", "4a", 0, 0.0486, 0.6278], ["Te", "4a", 0, 0.2926, 0.0213], ["Te", "4a", 0, 0.3091, 0.32], ["Te", "4a", 0, 0.3569, 0.6816], ["Te", "4a", 0, 0.4949, 0.9246]], "relaxed_in": "vdW-DF3-opt2", "starting_structure": "a measured one from the Crystallography Open Database", "before_relaxation": {"space_group": "Cmc2_1", "cell": {"a": 4.514, "b": 20.087, "c": 14.093}, "sites": [["Ba", "4a", 0, 0.119, 0], ["Ba", "4a", 0, 0.1306, 0.3666], ["Y", "4a", 0, 0.2092, 0.6642], ["In", "4a", 0, 0.4444, 0.2483], ["Te", "4a", 0, 0.0492, 0.6314], ["Te", "4a", 0, 0.292, 0.0205], ["Te", "4a", 0, 0.31, 0.3173], ["Te", "4a", 0, 0.3569, 0.6813], ["Te", "4a", 0, 0.4957, 0.9205]]}}, "values": {"volume_Å3_per_atom": 35.69, "density_g_per_cm3": 5.77, "formation_energy_eV_per_atom": -1.34, "band_gap_eV": 0.58, "least_direct_gap_eV": 0.58, "magnetic_order": "none"}, "measured": ["Measured at 153 K: a = 4.514 Å, b = 20.087 Å and c = 14.093 Å (Yin et al., Inorganic Chemistry, 2012; COD 4330894). The relaxed volume is 0.5% larger. In the measured cell, the relaxed fractional coordinates put every atom within 0.07 Å of its measured place."], "notes_on_the_results": {"notes": ["Relaxed Ba₂YInTe₅: space group Cmc2_1, 18 atoms in the primitive cell, 35.69 Å³ per atom, 5.77 g/cm³", "Neighbours: Ba1 and Ba2 have 8 Te at 3.45 to 4.02 Å. Y has 6 Te at 2.99 to 3.26 Å [YTe₆ octahedron, angles 83 to 97°]. In has 4 Te (1 at 2.75, 2 at 2.84 and 1 at 2.92 Å) [InTe₄, with angles of 96, 104, 106 and 121°]. Te1 has 2 In at 2.84 Å (106° apart), 1 Y at 3.26 Å and 2 Ba at 3.83 and 4.02 Å. Te2 has 2 Y at 3.04 Å (97° apart) and 3 Ba (1 at 3.49 and 2 at 3.50 Å). Te3 has 1 In at 2.92 Å, 2 Y at 3.17 Å and 3 Ba (1 at 3.65 and 2 at 3.69 Å). Te4 has 1 Y at 2.99 Å and 4 Ba (2 at 3.45 and 2 at 3.47 Å). Te5 has 1 In at 2.75 Å and 4 Ba (2 at 3.49 and 2 at 3.54 Å).", "Formation energy: −1.340 eV per atom, from bcc Ba (space group Im-3m), hcp Y (space group P6_3/mmc), tetragonal In (space group I4/mmm) and trigonal Te (space group P3_121).", "Magnetism: no moments survive from a start with parallel spins.", "Band gap (vdW-DF3-opt2): 0.58 eV, direct, at Γ. Spin–orbit coupling, which is left out, may narrow or close this gap. In our tests on 257 tellurides, pooled over methods from PBE and r²SCAN to hybrids and G₀W₀, it took 0.2 eV off the gap in the median, and up to 0.6."]}, "run_times": {"this_calculation": ["VASP, vdW-DF3-opt2 single point, 2 runs (18 atoms): 2.0 min (10 k-points, spin-polarised, light settings) and 5.7 min (80 k-points) on 32 vCPUs (AMD EPYC).", "The learned potential PET-OMat, finite-difference Hessian to precondition DFT's relaxation, 2 runs (18 atoms): 13 to 15 s each on 4 vCPUs (AMD EPYC).", "VASP, vdW-DF3-opt2 relaxation, 2 runs (18 atoms): 12 min (40 k-points, 6 steps) and 35 min (20 k-points, 16 steps) on 32 vCPUs (AMD EPYC).", "VASP, vdW-DF3-opt2 single point with band energies (18 atoms, 40 k-points, bands at 82 k-points): 9.0 min on 32 vCPUs (Intel Xeon).", "Together these used 34 vCPU-hours."]}}